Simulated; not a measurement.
{"formula": "AgIr(SO4)2", "space_group": "C2/m", "property": "point defect", "of": {"defect": "O vacancy", "site": ["O", "4i", 0.2884, 0, 0.8865]}, "method": {"name": "DD-RSH-CAM supercell at one k-point, with the atoms held where r²SCAN left them after a search in PBEsol, and corrected for its size", "program": "VASP 6.6.1, with our DFT code for the band gap and the permittivities, and pydefect 0.10.1 for the correction", "known_error": "Seven anion vacancies' levels were 0.2 eV from measured ones on average."}, "notes": ["The remaining notes are on the crystal's structure and ground state.", "r²SCAN puts Cu's and Ag's filled d levels too high, so such a compound's gap is typically 0.8 to 1.5 eV too narrow, and can close."], "caution": "Some of these results are doubtful; see the notes after them.", "values": {"host_band_gap_eV": 5.88, "stable_charges": [0], "further_charges_may_be_stable": true, "transition_levels": []}, "structure": {"cell": {"a": 7.971, "b": 5.164, "c": 7.334, "beta": 93.21}, "sites": [["Ag", "2a", 0, 0, 0], ["Ir", "2c", 0, 0, 0.5], ["S", "4i", 0.3666, 0, 0.7143], ["O", "4i", 0.2544, 0, 0.5464], ["O", "4i", 0.2884, 0, 0.8865], ["O", "8j", 0.0209, 0.2643, 0.2932]], "relaxed_in": "r²SCAN", "starting_structure": "a calculated one, made by putting other elements into a structure from the Materials Project or the Crystallography Open Database and relaxing it with the learned potential PET-OMat"}, "ground_state": {"method": "r²SCAN", "program": "our DFT code", "energy_above_hull_meV_per_atom": 0, "magnetic_order": "none"}, "notes_on_the_results": {"notes": ["Charges from +2 to 0 were calculated, in a supercell of 96 atoms whose images lie 10.5 Å apart. There, at one mean-value k-point, away from Γ, VASP relaxed six defect structures with PBEsol, and then, with r²SCAN, the best at each charge that the defect held. A relaxation stops, often at its first step in the second functional, once it is predicted to gain under 4 meV more in the first or 8 meV in the second, and that gain is counted. One that runs out of steps may have up to 50 meV left. The size correction (after Kumagai and Oba) uses a static permittivity of 5.0 to 9.9 by axis. Of three sites it is on the one that is lowest at a charge of +2, by 0.18 and 0.24 eV in PBEsol. Its other charges were started only there, and on another site its levels may differ.", "VASP then ran DD-RSH-CAM on one of the defect's structures and on the perfect cell, with the atoms held. Those are the states that were stable in r²SCAN or might become so, and the hybrid hasn't tested any other charge. The valence-band top is the perfect cell's highest level, moved by r²SCAN's step from its k-point to the true top, and the gap of 5.9 eV is DD-RSH-CAM's by our DFT code. These values leave out spin–orbit coupling, which hardly changes the ground state's gap. DD-RSH-CAM's share of exact exchange falls from 100% at short range to 28% at long range, which is the inverse of the crystal's electronic permittivity, and is half way between at 0.3 Å. Where a band edge is made of d levels whose shell isn't full, DD-RSH-CAM's gap can be far too wide: by 1 to 3 eV in the monoxides from MnO to NiO (Liu et al., 2020, J. Phys.: Condens. Matter 32, 015502). In our tests it is 0.7 eV too wide in TiO₂, whose shell is empty, and in LiCoO₂, whose cobalt has no moment, it is 6.5 eV where HSE06 gives 4.2.", "The defect is neutral at every Fermi level, with no level found in the gap. No positive state was found to be stable in the gap. No negative state was found to be stable in the gap.", "Counting from the valence-band top, the study from r²SCAN's energies, in HSE06's gap of 3.6 eV, has no level in the gap.", "At a charge of 0, its nearest S (at first 1.44 Å away) moves about 0.1 Å inwards.", "At a charge of 0, DD-RSH-CAM leaves a force of 2.3 eV/Å, net of any in the perfect cell, on an atom, so that state might gain up to some tenths of an eV by relaxing.", "No run was made at a negative charge, since the search stops where PBEsol shows no level of the defect's own for more electrons, so such a state isn't ruled out.", "The study in r²SCAN has these doubts, which the hybrid hasn't tested. At a charge of +2, the S that has lost its O may regain a fourth bond by sharing an anion from nearby. Two thirds of such vacancies relaxed to that form in our runs, but no starting structure had it, and this one may have missed it. Of eight that missed it and were repeated in a larger supercell, two reached it there, in zircon-type YVO₄ and ScVO₄, and their energies fell by 1.7 and 1.0 eV. So here the energy at +2 may be too high, and a level too low or missing."]}, "run_times": {"this_property": ["Our DFT code, r²SCAN DFPT permittivity and Born charges with their ground state (12 atoms, 96 k-points, further k-points of its own for the field's response): 25 s on 16 vCPUs (AMD EPYC).", "Our DFT code, RPA@r²SCAN dielectric matrix at one q-point with its ground state (12 atoms, 4 k-points, 629 empty bands, 150 eV screening cutoff): 10 s on 16 vCPUs (Intel Xeon).", "Our DFT code, DD-RSH-CAM single point (12 atoms, 64 k-points): 1.7 min on 16 vCPUs (Intel Xeon).", "Our DFT code, DD-RSH-CAM's screened stand-in single point with band energies (12 atoms, 64 k-points, bands at 3 k-points): 88 s on 16 vCPUs (Intel Xeon).", "Our DFT code, r²SCAN single point (12 atoms, 64 k-points): 7 s on 4 vCPUs (Intel Xeon 6975P-C).", "Our DFT code, HSE06 single point with band energies (12 atoms, 64 k-points, bands at 3 k-points): 55 s on 16 vCPUs (Intel Xeon).", "Our DFT code, r²SCAN single point with band energies (12 atoms, 147 k-points, bands at 4 k-points): 7 s on 4 vCPUs (AMD EPYC 9R45).", "Our DFT code, r²SCAN DFPT Γ-point phonons, permittivity and Born charges with their ground state (12 atoms, 96 k-points, further k-points of its own for the field's response): 40 s on 16 vCPUs (AMD EPYC).", "pydefect, finite-size charge corrections, 5 runs: 2 to 4 s each on 4 vCPUs (AMD EPYC), summing to 14 s.", "Its runs, timed or not, include those on the perfect crystal, and the semilocal search for the defect's structures."]}}